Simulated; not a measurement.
{"formula": "MoCr7", "space_group": "R-3m", "property": "electric field gradients and quadrupole couplings", "method": {"name": "r²SCAN", "program": "dft", "known_error": "In our tests on 74 crystals, none a known magnet or with a U, 83 quadrupole couplings lay typically 10% from the measured ones, but small ones can be far off, and in four salts with nearly degenerate d orbitals Fe's Mössbauer splittings were mostly 1.6 to 3 times too large."}, "notes": ["The gradients are for atoms at rest. Vzz is the tensor's principal value of largest size. A coupling is the size of eQVzz/h, for the isotope's tabulated quadrupole moment Q (Stone, IAEA, INDC(NDS)-0833, 2021). A site's number counts its element's sites in the structure's order.", "The gradients are those of the magnetic state, whose order, uneven filling of the orbitals or slight distortion can give a site a gradient or an asymmetry that the structure's symmetry forbids. Where it makes a site's atoms differ, the largest is given. An NQR line leaves out the hyperfine field of that order, which would split it.", "The remaining notes are on the crystal's structure and ground state.", "r²SCAN puts the magnetic metals Cr, Fe and Co too low in energy beside many of their compounds, so one that has been made can seem unstable, most of all where that element is among its competing phases.", "r²SCAN can give a metal moments that are too large, or that the real one lacks, and can choose the wrong order.", "r²SCAN's large moments on Cr made several metals' volumes over 5% too large in our tests."], "caution": "Some of these results are doubtful; see the notes after them.", "structure": {"cell": {"a": 8.448, "c": 10.358}, "sites": [["Mo", "6c", 0, 0, 0.1256], ["Cr", "6c", 0, 0, 0.3762], ["Cr", "18h", 0.1661, 0.8339, 0.4581], ["Cr", "18h", 0.1661, 0.8339, 0.7079]], "relaxed_in": "r²SCAN", "starting_structure": "a calculated one from the Alexandria database"}, "values": {"sites": {"Mo": {"Vzz_1e21_V_per_m2": -0.38, "asymmetry": 0.0, "isotope": "95Mo", "quadrupole_coupling_size_MHz": 0.202, "highest_NQR_line_MHz": 0.061}, "Cr1": {"Vzz_1e21_V_per_m2": -0.11, "asymmetry": 0.0, "Vzz_axis": "along c (along its bonds to Cr and Mo)", "isotope": "53Cr", "quadrupole_coupling_size_MHz": 0.398, "highest_NQR_line_MHz": 0.199}, "Cr2": {"Vzz_1e21_V_per_m2": -0.27, "asymmetry": 0.29, "Vzz_axis": "along its bonds to Cr and Mo", "isotope": "53Cr", "quadrupole_coupling_size_MHz": 0.973, "highest_NQR_line_MHz": 0.493}, "Cr3": {"Vzz_1e21_V_per_m2": -2.08, "asymmetry": 0.14, "Vzz_axis": "at 52° to its shortest bond (to Cr)", "isotope": "53Cr", "quadrupole_coupling_size_MHz": 7.56, "highest_NQR_line_MHz": 3.79}}}, "ground_state": {"method": "r²SCAN", "program": "dft", "energy_above_hull_meV_per_atom": 57, "magnetic_order": "antiferromagnetic"}, "notes_on_the_results": {"notes": ["At Cr1, a coarser mesh of k-points changes the gradient by 7%.", "At Cr2, a coarser mesh of k-points changes the gradient by 13%.", "By Löwdin's projections, Cr1's d orbitals hold 5.08 electrons, and dxy + dx²−y² − (dxz + dyz)/2 − dz² is 0.00, with z along the axis of Vzz; Cr2's d orbitals hold 5.07 electrons, and dxy + dx²−y² − (dxz + dyz)/2 − dz² is −0.01, with z along the axis of Vzz; Cr3's d orbitals hold 5.04 electrons, and dxy + dx²−y² − (dxz + dyz)/2 − dz² is −0.04, with z along the axis of Vzz. These counts move charge from anions to cations, so they compare only between sites with like neighbours, and to about 0.03 electron. A positive imbalance makes Vzz more positive, but uneven p orbitals, which aren't counted, often outweigh it.", "At Mo, a coarser mesh of k-points may change the gradient by up to a quarter, or by 0.04 × 10²¹ V/m² where it is small."]}, "run_times": {"this_property": ["r²SCAN single point with electric field gradients, 2 runs (16 atoms, spin-polarised): 47 s (500 k-points) and 80 s (864 k-points) on 16 vCPUs (AMD EPYC).", "r²SCAN single point (16 atoms, 500 k-points, spin-polarised): 1.7 min on 16 vCPUs (Intel Xeon).", "Together these used 61 vCPU-minutes."]}}